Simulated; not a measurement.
{"formula": "RbMnBrCl2", "space_group": "R-3m", "property": "band gap", "method": {"name": "HSE06, without phonons or spin–orbit coupling", "program": "dft"}, "notes": ["Whether the gap is direct is judged in the zone of the magnetic cell, which is twice as large as the crystal's primitive cell and folds its bands.", "Excitations within a partly filled d shell can absorb light far below this gap.", "The remaining notes are on the crystal's structure and ground state.", "r²SCAN+U+rVV10 can choose the wrong magnetic order, or give one to a crystal that really has none."], "structure": {"cell": {"a": 7.254, "c": 27.712}, "sites": [["Rb", "3a", 0, 0, 0], ["Rb", "6c", 0, 0, 0.2194], ["Mn", "3b", 0, 0, 0.5], ["Mn", "6c", 0, 0, 0.3902], ["Br", "9e", 0.5, 0, 0], ["Cl", "18h", 0.1612, 0.8388, 0.5549]], "relaxed_in": "r²SCAN+U+rVV10 (U = 1.7 eV on Mn)", "starting_structure": "a calculated one, made by putting other elements into a structure from the Materials Project or the Crystallography Open Database and relaxing it with the learned potential PET-OMat"}, "values": {"band_gap_eV": 5.11, "gap_type": "direct", "least_direct_gap_eV": 5.11, "sizes_of_the_largest_moments_within_atomic_spheres_μB": {"Mn": 4.47}}, "ground_state": {"method": "r²SCAN+U+rVV10", "program": "dft", "energy_above_hull_meV_per_atom": 23, "band_gap_eV": 4.35, "magnetic_order": "antiferromagnetic"}, "notes_on_the_results": {"on_the_method": {"known_error": "We have no test on such salts of divalent manganese, and in our tests on ten ionic halides without moments, to which it gave 4 to 6 eV, HSE06 was 1.1 to 2.6 eV narrower than the measured band gap."}}, "run_times": {"this_property": ["HSE06 single point with band energies (30 atoms, 16 k-points, bands at 3 k-points, spin-polarised): 1.9 min on 32 vCPUs (Intel Xeon)."]}}